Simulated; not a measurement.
{"material": "amorphous SiO₂/largely crystalline HfO₂ with an oxide layer of 50% Ga and 50% Sn", "family": "dipole layers between amorphous silica and largely crystalline hafnia", "design": {"dopant": "Sn", "codopant": "Ga", "share": 50}, "added_cations_1e14_per_cm2": {"Ga": 3.63, "Sn": 3.63}, "method": "Learned potentials made this structure. NEP89 quenched the two films, and PET-MAD relaxed them, and then, with every mass set to 25 u, melted the middle of the stack at 5000 K, held it at 3200 K for 4.5 ps, cooled it to 1400 K in 9 ps and then to 100 K, and relaxed it. r²SCAN at 500 eV (PAW, Γ point, dipole correction) then relaxed it for up to 12 steps, towards 0.12 eV/Å. Atoms tagged 0 stayed where the potentials put them, and those tagged 2 moved as one body. The undoped stacks' and crystalline oxides' values were calculated beforehand in the DFT code, with the same PAW files. A threshold shift is the vacuum step of a blank, which is the same stack with a layer of HfO₂, less this stack's.", "check_against_measurements": "This method missed its check: for six elements, differences between mean shifts were 0.32 V off, where 0.25 was allowed and predicting no change gives 0.44. That supports a large change's direction, and not its size. The other quantities are unchecked. No measured shift was compared for Ga. No measured shift was compared for Sn.", "limits": "There is no silicon channel, gate metal or fixed charge, and the layer was put at the interface by hand. The potentials have no explicit long-range electrostatics. PET-MAD's energies favour large dipoles more than r²SCAN's do, so it probably exaggerates differences between layers. The slab's free faces can set its gap. The melt's height is fixed by an assumed volume for each oxide, which the added thickness mostly repeats.", "note": "This is one small glass. Its step scatters from glass to glass by 0.6 to 1.2 V, depending on the layer, so only the mean of many is a prediction. A state's shares are as the DFT code divides it among the atoms, and another division would give other shares.", "zero_of_the_shifts": "The blank only adds HfO₂ to HfO₂, which should shift nothing, yet its vacuum step lies 0.26 ± 0.05 V from that of the stack with no layer, for an unknown cause. So the zero of these shifts is unsure by about that much, and those from the blank were mostly more negative than the measured ones.", "threshold_shift_of_all_cells_V": {"mean": 0.035, "standard_error": 0.071, "cells": 122, "mean_from_the_stack_with_no_layer": 0.296}, "r2SCAN": {"vacuum_step_hafnia_less_silica_eV": -1.756, "slab_gap_eV": 1.902, "highest_filled_state_shares": {"O": 0.94, "Si": 0.05, "Hf": 0.0, "Ga": 0.0, "Sn": 0.01}, "lowest_empty_state_shares": {"O": 0.52, "Si": 0.01, "Hf": 0.02, "Ga": 0.02, "Sn": 0.42}, "threshold_shift_V": 0.338, "largest_force_left_eV_per_angstrom": 1.231, "dopants": {"Ga": {"effective_coordination_number": 3.9, "oxygen_bond_angstrom": 1.845, "share_of_its_oxygens_on_Si": 0.54, "share_of_its_oxygens_on_Hf": 0.31}, "Sn": {"effective_coordination_number": 4.6, "oxygen_bond_angstrom": 1.993, "share_of_its_oxygens_on_Si": 0.28, "share_of_its_oxygens_on_Hf": 0.56}}, "Si_O_Si_bridges": 41, "oxygens_on_one_Si": 14, "O_O_bonds": 0}, "structure_from_the_learned_potentials": {"cell_angstrom": [10.5, 10.5, 29.0], "elements": "O O O O O O Si O O O O O Si Si O O Si O O Si O O Si Si O O O Si O Si Si O O O O O Si O O O Si O O Si Si Si O Si Si Si Si Si O O Si Si O O O O O Si O O Si O O O O O O O Hf O Hf Hf O Hf Hf Hf O Hf O O O O O O O Hf Hf O Hf Hf O O O O Hf O O O Hf O O O O Hf O O O O O Hf O O O Hf Hf Hf O Hf O O O Hf Hf O O O O O O O O O O Hf Hf O O O Hf O Ga Ga Sn O O O Sn O Sn O O O Ga O O Ga O O O O Sn O", "tags": "1101110100001111010000111111010101100110101000101111100111111001100000012111212122221221212121112122112121121112211121111222212211221222212111221111111111111111111111", "positions_angstrom": [[8.367, 4.785, 10.986], [5.643, 1.536, 12.385], [5.738, 10.232, 6.305], [10.035, 0.394, 13.134], [2.809, 5.864, 13.001], [4.493, 2.203, 10.082], [6.43, 6.566, 7.534], [0.158, 6.648, 12.022], [1.25, 0.537, 7.418], [0.655, 1.933, 5.298], [3.642, 8.702, 6.743], [6.142, 5.999, 9.055], [4.957, 2.772, 11.536], [4.954, 6.539, 10.037], [10.044, 1.121, 8.984], [4.216, 9.232, 12.924], [0.728, 7.141, 7.934], [1.813, 2.13, 9.774], [9.621, 7.134, 5.388], [8.644, 1.46, 8.273], [10.139, 5.967, 7.692], [3.02, 0.403, 5.625], [3.052, 4.86, 11.799], [0.991, 3.076, 10.861], [5.832, 7.048, 11.324], [10.034, 3.271, 10.281], [9.772, 8.934, 11.347], [2.442, 7.408, 15.766], [0.461, 9.756, 5.193], [6.853, 0.777, 11.565], [0.999, 1.764, 8.455], [3.988, 5.407, 10.604], [2.16, 6.698, 7.282], [0.807, 7.474, 9.538], [6.058, 0.183, 10.233], [4.944, 6.432, 6.819], [1.363, 0.512, 5.802], [7.86, 2.677, 9.048], [9.89, 8.888, 17.951], [7.773, 0.113, 8.046], [4.514, 0.615, 9.761], [8.379, 9.39, 5.876], [8.018, 1.923, 11.416], [7.14, 9.61, 6.933], [4.124, 10.233, 6.683], [3.674, 7.267, 7.454], [3.75, 3.472, 12.33], [10.28, 2.947, 6.283], [0.545, 7.895, 11.103], [9.167, 9.626, 12.679], [0.85, 1.284, 13.416], [8.43, 3.228, 10.489], [2.67, 5.807, 15.933], [0.056, 8.493, 7.339], [9.87, 8.713, 5.886], [2.926, 9.778, 12.158], [0.947, 2.406, 12.286], [1.254, 7.678, 14.622], [1.703, 4.492, 10.994], [6.882, 4.331, 18.098], [0.346, 4.697, 14.312], [9.252, 5.818, 6.336], [8.962, 2.128, 6.821], [1.873, 8.641, 11.673], [1.061, 3.588, 15.239], [9.746, 4.379, 5.692], [3.961, 7.389, 9.049], [6.796, 8.162, 7.597], [7.65, 5.815, 6.741], [4.055, 0.388, 8.176], [0.745, 3.134, 7.598], [3.446, 10.397, 10.73], [5.178, 6.587, 22.277], [8.928, 3.986, 19.38], [5.178, 0.24, 18.552], [10.48, 8.869, 16.018], [5.177, 2.703, 23.75], [6.907, 8.245, 19.732], [3.427, 3.999, 23.38], [1.834, 0.261, 18.214], [1.678, 2.704, 23.753], [6.929, 9.25, 23.378], [10.428, 0.22, 21.992], [6.927, 2.75, 21.796], [9.075, 8.757, 14.085], [5.18, 7.956, 23.748], [5.177, 10.396, 23.802], [6.842, 5.197, 13.889], [3.426, 2.749, 21.796], [1.74, 5.526, 17.926], [3.428, 9.25, 23.378], [6.094, 10.466, 15.165], [6.925, 4.0, 23.38], [10.491, 2.74, 19.661], [3.61, 4.236, 17.871], [5.16, 4.062, 19.902], [3.428, 0.222, 21.989], [6.97, 1.555, 18.031], [8.676, 6.586, 22.278], [10.431, 8.0, 21.792], [3.562, 9.567, 18.117], [6.826, 9.581, 18.155], [10.428, 9.247, 23.379], [1.754, 1.572, 20.146], [3.429, 5.472, 21.991], [1.602, 4.051, 19.476], [5.242, 1.566, 20.103], [1.677, 6.586, 22.276], [8.627, 1.574, 20.13], [10.426, 1.264, 18.273], [5.141, 9.369, 20.041], [8.678, 7.955, 23.749], [8.677, 10.396, 23.807], [6.99, 2.929, 19.564], [5.389, 5.617, 16.314], [6.818, 6.894, 18.254], [10.428, 2.747, 21.798], [8.651, 0.089, 18.394], [10.412, 7.918, 19.657], [3.403, 2.974, 19.588], [8.671, 9.353, 19.997], [5.179, 1.336, 22.278], [3.429, 7.999, 21.794], [1.677, 5.145, 23.804], [5.177, 5.146, 23.805], [5.217, 5.591, 18.512], [1.677, 1.336, 22.28], [8.679, 2.705, 23.753], [6.45, 7.945, 14.837], [1.253, 10.235, 16.36], [8.674, 5.145, 23.806], [6.926, 5.472, 21.991], [1.689, 6.858, 20.165], [6.931, 8.0, 21.793], [1.677, 7.954, 23.747], [6.93, 0.224, 21.99], [1.678, 10.395, 23.806], [3.351, 8.188, 19.657], [10.426, 4.0, 23.382], [3.452, 1.547, 18.168], [5.185, 6.846, 20.2], [8.593, 6.798, 20.136], [8.68, 1.337, 22.281], [10.425, 5.472, 21.992], [7.58, 9.348, 15.166], [6.896, 6.22, 15.403], [4.063, 4.203, 15.844], [3.711, 8.323, 15.641], [8.78, 10.17, 16.258], [7.608, 10.084, 12.381], [6.964, 1.967, 15.567], [8.507, 6.232, 16.266], [8.476, 5.638, 18.186], [10.38, 6.195, 18.448], [0.544, 2.065, 14.81], [1.427, 7.607, 17.048], [1.04, 6.139, 13.497], [6.087, 3.852, 11.242], [1.528, 9.328, 19.617], [4.922, 9.071, 14.556], [0.874, 3.986, 16.822], [2.15, 0.328, 13.164], [5.137, 2.592, 15.852], [3.492, 6.708, 18.322], [6.871, 5.486, 12.007], [2.632, 3.368, 14.872]]}, "structure_after_r2SCAN": {"cell_angstrom": [10.5, 10.5, 29.0], "elements": "O O O O O O Si O O O O O Si Si O O Si O O Si O O Si Si O O O Si O Si Si O O O O O Si O O O Si O O Si Si Si O Si Si Si Si Si O O Si Si O O O O O Si O O Si O O O O O O O Hf O Hf Hf O Hf Hf Hf O Hf O O O O O O O Hf Hf O Hf Hf O O O O Hf O O O Hf O O O O Hf O O O O O Hf O O O Hf Hf Hf O Hf O O O Hf Hf O O O O O O O O O O Hf Hf O O O Hf O Ga Ga Sn O O O Sn O Sn O O O Ga O O Ga O O O O Sn O", "tags": "1101110100001111010000111111010101100110101000101111100111111001100000012111212122221221212121112122112121121112211121111222212211221222212111221111111111111111111111", "positions_angstrom": [[8.414, 4.636, 11.118], [5.626, 1.456, 12.443], [5.738, 10.232, 6.305], [10.075, 0.21, 12.868], [2.766, 5.758, 13.055], [4.381, 2.066, 10.188], [6.43, 6.566, 7.534], [0.03, 6.469, 11.942], [1.25, 0.537, 7.418], [0.655, 1.933, 5.298], [3.642, 8.702, 6.743], [6.142, 5.999, 9.055], [4.976, 2.687, 11.556], [4.95, 6.54, 10.026], [10.048, 1.124, 8.983], [4.094, 8.834, 12.719], [0.728, 7.141, 7.934], [1.847, 2.1, 9.748], [9.621, 7.134, 5.388], [8.644, 1.46, 8.273], [10.139, 5.967, 7.692], [3.02, 0.403, 5.625], [3.102, 4.805, 11.822], [1.074, 2.922, 10.937], [5.855, 6.999, 11.317], [10.05, 3.049, 10.568], [9.53, 8.688, 11.278], [2.233, 7.099, 15.662], [0.461, 9.756, 5.193], [6.77, 0.651, 11.592], [0.999, 1.764, 8.455], [3.99, 5.402, 10.623], [2.16, 6.698, 7.282], [0.776, 7.409, 9.531], [5.958, 0.047, 10.294], [4.944, 6.432, 6.819], [1.363, 0.512, 5.802], [7.909, 2.663, 9.096], [9.38, 8.671, 17.507], [7.773, 0.113, 8.046], [4.418, 0.504, 9.786], [8.379, 9.39, 5.876], [7.984, 1.716, 11.418], [7.14, 9.61, 6.933], [4.124, 10.233, 6.683], [3.674, 7.267, 7.454], [3.893, 3.505, 12.419], [10.28, 2.947, 6.283], [0.389, 7.743, 11.06], [9.1, 9.495, 12.594], [0.88, 1.037, 13.375], [8.435, 3.083, 10.586], [2.346, 5.498, 15.838], [0.056, 8.493, 7.339], [9.87, 8.713, 5.886], [2.807, 9.575, 12.105], [1.283, 2.154, 12.304], [1.099, 7.393, 14.482], [1.734, 4.372, 11.09], [6.579, 4.03, 17.928], [0.207, 4.42, 14.147], [9.252, 5.818, 6.336], [8.962, 2.128, 6.821], [1.635, 8.56, 11.676], [0.832, 3.307, 15.134], [9.746, 4.379, 5.692], [3.961, 7.389, 9.049], [6.796, 8.162, 7.597], [7.65, 5.815, 6.741], [4.055, 0.388, 8.176], [0.745, 3.134, 7.598], [3.314, 10.257, 10.706], [4.854, 6.232, 22.047], [8.621, 3.681, 19.21], [4.792, -0.159, 18.469], [10.373, 8.535, 15.79], [4.853, 2.348, 23.52], [6.591, 7.912, 19.52], [3.103, 3.644, 23.15], [1.531, 0.009, 18.026], [1.354, 2.349, 23.523], [6.605, 8.896, 23.148], [10.104, -0.134, 21.762], [6.603, 2.395, 21.566], [9.013, 8.697, 14.084], [4.856, 7.601, 23.518], [4.853, 10.041, 23.572], [6.576, 4.983, 13.73], [3.102, 2.394, 21.565], [1.433, 5.216, 17.836], [3.104, 8.895, 23.148], [5.66, 10.153, 14.965], [6.601, 3.645, 23.15], [10.196, 2.445, 19.46], [3.392, 3.892, 17.649], [4.859, 3.764, 19.736], [3.104, -0.133, 21.758], [6.544, 1.315, 17.8], [8.352, 6.231, 22.048], [10.107, 7.645, 21.562], [3.2, 9.249, 17.975], [6.502, 9.338, 17.988], [10.104, 8.892, 23.149], [1.459, 1.248, 19.878], [3.105, 5.117, 21.761], [1.319, 3.737, 19.307], [4.921, 1.264, 19.898], [1.353, 6.231, 22.046], [8.255, 1.243, 19.871], [10.095, 0.959, 18.081], [4.8, 9.022, 19.884], [8.354, 7.6, 23.519], [8.353, 10.042, 23.577], [6.647, 2.669, 19.423], [5.102, 5.423, 16.118], [6.52, 6.612, 18.003], [10.105, 2.392, 21.568], [8.326, -0.158, 18.26], [10.062, 7.653, 19.4], [3.13, 2.656, 19.382], [8.402, 9.036, 19.743], [4.855, 0.982, 22.048], [3.105, 7.644, 21.563], [1.353, 4.79, 23.573], [4.853, 4.791, 23.575], [4.923, 5.292, 18.319], [1.354, 0.981, 22.05], [8.355, 2.35, 23.523], [6.326, 7.709, 14.652], [0.962, 10.025, 16.145], [8.35, 4.79, 23.576], [6.602, 5.117, 21.76], [1.336, 6.534, 19.906], [6.607, 7.645, 21.562], [1.353, 7.599, 23.517], [6.606, -0.131, 21.76], [1.355, 10.04, 23.576], [2.981, 7.839, 19.466], [10.103, 3.645, 23.152], [3.203, 1.236, 17.924], [4.898, 6.53, 19.966], [8.264, 6.48, 19.884], [8.356, 0.982, 22.051], [10.101, 5.117, 21.762], [7.319, 9.237, 14.776], [6.671, 5.942, 15.252], [3.812, 4.038, 15.608], [3.541, 7.965, 15.575], [8.072, 10.602, 15.913], [7.5, 9.968, 12.517], [6.468, 1.318, 15.769], [8.264, 5.791, 16.083], [8.177, 5.33, 18.012], [10.067, 5.948, 18.188], [0.318, 1.8, 14.702], [1.199, 7.41, 16.912], [0.934, 5.846, 13.342], [6.122, 3.676, 11.049], [1.122, 9.025, 19.354], [4.666, 8.597, 14.365], [0.563, 3.691, 16.702], [2.164, 0.024, 13.299], [5.201, 2.636, 15.22], [3.186, 6.371, 18.146], [6.784, 5.329, 11.885], [2.421, 3.014, 14.827]]}, "run_times": ["melt and quench of 2 cells with the learned potential PET-MAD, 64 runs (166 atoms): 2,485 to 5,979 s each on 4 vCPUs (AMD EPYC, Intel Xeon).", "r²SCAN relaxation, 128 runs (166 atoms): 150 to 1,558 s each on 16 vCPUs (AMD EPYC, Intel Xeon).", "HSE06 single point, 4 runs (166 atoms): 434 to 637 s each on 16 vCPUs (AMD EPYC)."]}